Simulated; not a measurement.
{"formula": "Cu2GaAlTe4", "space_group": "I-42m", "property": "effective masses", "method": {"name": "r²SCAN+rVV10 without spin–orbit coupling or phonons, as the bare bands' conductivity masses, averaged over each edge's carriers at 300 K", "program": "The DFT code and BoltzTraP2 26.3.1", "known_error": "In our tests against HSE06 with spin–orbit coupling, r²SCAN's mean masses were 8% off for the electrons of 12 semiconductors and 13% off for the holes of nine, which were mostly too light."}, "notes": ["A carrier's mass is the harmonic mean over directions.", "The distance to the next band is the least at one k-point, among the states within 0.1 eV of the edge.", "Spin–orbit coupling on its heavy atoms can change the masses markedly.", "Spin–orbit coupling splits a degenerate valence top, and can make the holes' density-of-states mass lighter.", "Coordinates of k are in the reciprocal axes of the conventional cell.", "The remaining notes are on the crystal's structure and ground state.", "r²SCAN+rVV10 puts Cu's and Ag's filled d levels too high, so such a compound's gap is typically 0.6 to 1.1 eV too narrow, and can close.", "With spin–orbit coupling a gap in r²SCAN+rVV10 is usually too narrow, so it needn't be nearer the real one than the gap without."], "structure": {"cell": {"a": 5.981, "c": 12.055}, "sites": [["Cu", "4d", 0, 0.5, 0.25], ["Ga", "2a", 0, 0, 0], ["Al", "2b", 0, 0, 0.5], ["Te", "8i", 0.2496, 0.2496, 0.3683]], "relaxed_in": "r²SCAN+rVV10", "starting_structure": "a calculated one from the Alexandria database"}, "values": {"electron_mass_mₑ": 0.21, "electron_masses_by_direction_mₑ": {"in the ab plane": 0.19, "along c": 0.28}, "electron_density_of_states_mass_mₑ": 0.33, "effective_density_of_conduction_states_at_300_K_per_cm3": 4.8e+18, "conduction_bottom_at": "zone-boundary point k = (0.5, 0.5, 0)", "distance_to_the_next_conduction_band_eV": 1.33, "hole_mass_mₑ": 0.44, "hole_masses_by_direction_mₑ": {"in the ab plane": 0.42, "along c": 0.51}, "hole_density_of_states_mass_mₑ": 1.0, "effective_density_of_valence_states_at_300_K_per_cm3": 2.6e+19, "valence_top_at": "Γ", "distance_to_the_next_valence_band_eV": 0.0}, "ground_state": {"method": "r²SCAN+rVV10", "program": "dft", "energy_above_hull_meV_per_atom": 9, "magnetic_order": "none"}, "notes_on_the_results": {"notes": ["Two bands meet at the valence top."]}, "run_times": {"this_property": ["r²SCAN+rVV10 single point with band energies (8 atoms, 147 k-points, bands at 30 k-points): 15 s on 4 vCPUs (AMD EPYC).", "r²SCAN+rVV10 single point with band energies, 5 runs (8 atoms, 147 k-points): from 12 s (bands at 141 k-points) to 22 s (bands at 320 k-points) on 16 vCPUs (AMD EPYC), summing to 83 s.", "BoltzTraP2, band interpolation and Boltzmann transport (8 atoms, 4 bands, 645 irreducible k-points): 16 s on 4 vCPUs (AMD EPYC).", "Together these used 24 vCPU-minutes."]}}